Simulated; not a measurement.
{"formula": "Nb4H3Se2S6", "space_group": "P-6m2", "property": "band gap", "method": {"name": "HSE06, without phonons or spin–orbit coupling", "program": "dft", "known_error": "In our one test on a magnet of a 4d or 5d metal HSE06's gap was about 2 eV wider than the measured one, and in 44 magnetic insulators of 3d metals it missed by 0.7 eV on average."}, "notes": ["Whether the gap is direct is judged in the zone of the magnetic cell, which is 4 times as large as the crystal's primitive cell and folds its bands.", "An atomic sphere holds only a third to three quarters of a 4d or 5d ion's spin.", "The remaining notes are on the crystal's structure and ground state.", "r²SCAN+rVV10 can give a metal moments that are too large, or that the real one lacks, and can choose the wrong order."], "caution": "Some of these results are doubtful; see the notes after them.", "structure": {"cell": {"a": 3.355, "c": 25.546}, "sites": [["Nb", "1a", 0, 0, 0], ["Nb", "1b", 0, 0, 0.5], ["Nb", "2h", "1/3", "2/3", 0.2465], ["H", "1e", "2/3", "1/3", 0], ["H", "2i", "2/3", "1/3", 0.2494], ["Se", "2g", 0, 0, 0.3166], ["S", "2g", 0, 0, 0.1836], ["S", "2h", "1/3", "2/3", 0.0637], ["S", "2h", "1/3", "2/3", 0.4391]], "relaxed_in": "r²SCAN+rVV10", "starting_structure": "a calculated one, made by putting other elements into a structure from the Materials Project or the Crystallography Open Database and relaxing it with the learned potential PET-OMat"}, "values": {"band_gap_eV": 0.23, "gap_type": "indirect", "least_direct_gap_eV": 0.33, "sizes_of_the_largest_moments_within_atomic_spheres_μB": {"Nb": 0.5}}, "ground_state": {"method": "r²SCAN+rVV10", "program": "dft", "energy_above_hull_meV_per_atom": 7, "band_gap_eV": 0.0, "magnetic_order": "antiferromagnetic"}, "notes_on_the_results": {"notes": ["HSE06 can hold up moments and open a false gap in a compound of a 4d or 5d metal that is really a metal, as many ruthenates and molybdates are.", "The remaining notes are on the crystal's structure and ground state.", "The crystal's relaxation moved far from the starting structure.", "In its magnetic order, a distortion shifts atoms by up to 0.02 Å, which is averaged out in the structure that is given.", "The ground state's bands, in r²SCAN+rVV10, touch or overlap only slightly, and that functional can close a real gap."]}, "run_times": {"this_property": ["HSE06 single point with band energies, 2 runs (60 atoms, 10 k-points, bands at 3 k-points, spin-polarised): 7.0 to 8.4 min each on 32 vCPUs (Intel Xeon).", "PBEsol+U single point, 5 runs (60 atoms, 6 k-points, spin-polarised): 63 s to 1.9 min each on 4 vCPUs (Intel Xeon), summing to 7.8 min.", "PBEsol+U search for the lowest filling of the orbitals (60 atoms, 6 k-points, spin-polarised, light settings): 5.7 min on 4 vCPUs (Intel Xeon).", "Together these used 9.1 vCPU-hours."]}}